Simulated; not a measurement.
{"formula": "Cr2Ti2O7", "space_group": "C2/m", "property": "magnetic ground state among collinear orders", "method": {"name": "r²SCAN+U (U = 1 eV on Cr and 1.4 eV on Ti)", "program": "dft", "known_error": "On oxides and halides with a U in our tests, it told rightly whether a magnet has a net moment or is an antiferromagnet in 158 of 184, missed measured ordered moments by 0.3 μB on average, and gave an order to 10 of 11 that really have none. Its competing phases and elements may have used any of our builds. Put on one zero, their energies agreed within 0.13 meV per atom in nine of ten, but about one magnetic run in fifty ended in another state."}, "notes": ["The moments are spins alone, and a site's is that within a sphere whose radius is about 0.4 of its atom's shortest bond.", "In our tests on oxides, the gap in r²SCAN with a U missed measured ones by 0.5 eV on average, and was about as often too wide as too narrow."], "caution": "Some of these results are doubtful; see the notes after them.", "values": {"magnetic_order": "antiferromagnetic", "kind_of_order_is_decided_in_this_method": true, "net_moment_μB_per_formula_unit": 0.0, "site_moments_μB": {"Cr": [2.44, -2.44]}, "list_of_orders": [{"order": "the ground state's order (spins opposed in all of the Cr–Cr pairs at 3.16 Å, all at 3.26 Å and none at 5.11 Å)", "energy_meV_per_magnetic_atom": -4.8}, {"order": "spins opposed in none of the Cr–Cr pairs at 3.16 Å, all at 3.26 Å and none at 5.11 Å", "energy_meV_per_magnetic_atom": -4.6}, {"order": "spins opposed in none of the Cr–Cr pairs at 3.16 Å, all at 3.26 Å and all at 5.11 Å", "energy_meV_per_magnetic_atom": -3.8}, {"order": "spins opposed in all of the Cr–Cr pairs at 3.16 Å, all at 3.26 Å and all at 5.11 Å", "energy_meV_per_magnetic_atom": -3.2}, {"order": "parallel spins", "energy_meV_per_magnetic_atom": 0}]}, "structure": {"cell": {"a": 6.082, "b": 8.66, "c": 5.115, "beta": 98.73}, "sites": [["Cr", "4g", 0, 0.3182, 0], ["Ti", "4i", 0.2586, 0, 0.3872], ["O", "2c", 0, 0, 0.5], ["O", "4i", 0.4232, 0, 0.7428], ["O", "8j", 0.2283, 0.1779, 0.1932]], "relaxed_in": "r²SCAN+U (U = 1 eV on Cr and 1.4 eV on Ti)", "starting_structure": "a calculated one from the Alexandria database"}, "ground_state": {"method": "r²SCAN+U", "program": "dft", "energy_above_hull_meV_per_atom": 152}, "notes_on_the_results": {"notes": ["By their coarse meshes of k-points, the list's energies can be several meV off.", "Spins are opposed in all of the Cr–Cr pairs at 3.15 Å and in all at 3.26 Å. The spins form alternating (110) layers, 1.8 to 3.1 Å apart.", "This is the lowest state found from 13 collinear starts. The list's distances and energies, per Cr, are from rougher runs with fewer k-points, on the structure relaxed from parallel spins. With the two compared states relaxed and with the full k-points, this state lies 5.4 meV per Cr below parallel spins. In rougher runs, whose k-points may differ, another magnetic order lies only 1.7 meV per Cr above the one that is given, and has a gap in r²SCAN+U that is about 0.3 eV narrower. The list leaves out further states, from −3.1 up."]}}